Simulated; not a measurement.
{"material": "amorphous La₀.₈Hf₀.₂O₁.₆ on 4H-SiC", "family": "amorphous insulators on GaN and silicon carbide", "design": {"channel": "4H-SiC", "host": "La", "guest": "Hf", "share": 0.2, "nitrogen": 0}, "what": "one cell of amorphous La₀.₈Hf₀.₂O₁.₆", "formula": "Hf7La28O56", "method": "Quenched from the melt with the learned potential PET-MAD, which also gave the vibrations, and relaxed with its cell in r²SCAN (our DFT code). The gap with vibrations is from one snapshot, so its difference from the gap at rest is noisy. A gap is at Γ. It passes over one filled level for every 20 anions, and up to as many empty ones that are spread over fewer than ten atoms. The optical permittivity is from r²SCAN in VASP.", "check_against_measurements": {"summary": "Barriers for holes were compared with 18 photoemission values from three groups, mostly of simple oxides on GaN. A change of insulator within one group's values was 0.63 eV off, against 1.03 eV for predicting no change, but among the metal oxides alone it was hardly better than predicting no change. Barriers for electrons failed the same check (1.6 eV off, no better than no change), and oxynitrides, the interface's own dipole and the other properties are unchecked.", "properties": {"barrier for holes": {"bar": "missed, with an error in a change of 0.63 eV, where 0.5 was allowed and predicting no change gives 1.03", "least_change_taken_as_resolved": "0.65 eV"}}, "failed": {"barrier for electrons": "an error in a change of 1.63 eV, against a bar of 0.50 and 1.60 for predicting no change"}}, "known_limit": "Against 12 measured cases on GaN and SiC, ten of this method's conduction edges were within about 0.8 eV, as often high as low. MgO's was about 3 eV too low, and that of an oxide of Al and Ti 1.5 eV too high. So a change in the barrier for electrons between insulators was no better than predicting none.", "caveats": ["By our own rule, a cell is partly crystallised if its cations' strongest Bragg peak is over half a perfect crystal's. Glassy ones have 0.15 to 0.4 of it, and some lie between.", "The hybrid's gaps of these glasses can miss those of real films by about 2 eV either way. Silica's is 9.9 eV against a measured 8.9 (Afanas'ev and Stesmans, 2000), and MgO's barriers on GaN are 2.3 eV for holes and 0.1 for electrons, against a measured 1.2 and 2.8 (Supardan and colleagues, 2019)."], "quench_ps": 13.8, "partly_crystallised": true, "density_g_cm3": 6.792, "optical_permittivity_zz": 4.202, "gap_ev": {"r2scan": 3.885, "hse06": 4.858, "dielectric_dependent_pbe0": 5.494, "dielectric_dependent_pbe0_with_vibrations": 5.104}, "cations": {"Hf": {"anions_around": 5.571, "median_bond_angstrom": 2.068}, "La": {"anions_around": 6.929, "median_bond_angstrom": 2.498}}, "largest_force_left_ev_angstrom": 0.027, "structure_from_learned_potential": {"lattice_angstrom": [[11.392, 0.0, 0.0], [0.0, 11.392, 0.0], [0.0, 0.0, 11.392]], "sites_fractional": [["O", 0.9205, 0.422, 0.5623], ["La", 0.1164, 0.9594, 0.64], ["O", 0.8228, 0.413, 0.8318], ["O", 0.7369, 0.248, 0.6187], ["La", 0.7405, 0.4879, 0.6087], ["La", 0.8494, 0.2496, 0.4406], ["O", 0.6439, 0.7988, 0.5397], ["O", 0.8168, 0.6654, 0.7092], ["Hf", 0.1045, 0.766, 0.3182], ["O", 0.1944, 0.0706, 0.8245], ["La", 0.0815, 0.5395, 0.6552], ["O", 0.789, 0.7952, 0.9709], ["O", 0.5621, 0.962, 0.7083], ["O", 0.9937, 0.5813, 0.9232], ["O", 0.905, 0.9208, 0.6999], ["La", 0.2876, 0.7342, 0.8296], ["La", 0.5061, 0.3278, 0.3482], ["O", 0.0009, 0.1444, 0.563], ["O", 0.3109, 0.3605, 0.3373], ["O", 0.1021, 0.3396, 0.7169], ["O", 0.5328, 0.7992, 0.9551], ["La", 0.9559, 0.7718, 0.8423], ["La", 0.3022, 0.5573, 0.3938], ["O", 0.0388, 0.1115, 0.1275], ["La", 0.9336, 0.5121, 0.3252], ["O", 0.5102, 0.5296, 0.2203], ["La", 0.3824, 0.0828, 0.7316], ["O", 0.7941, 0.9972, 0.4596], ["O", 0.4209, 0.3855, 0.8964], ["La", 0.1473, 0.6093, 0.0649], ["O", 0.6661, 0.768, 0.2127], ["Hf", 0.8206, 0.7603, 0.1382], ["O", 0.4119, 0.7051, 0.4995], ["O", 0.4835, 0.6851, 0.739], ["Hf", 0.4841, 0.8088, 0.6212], ["O", 0.7899, 0.6249, 0.4361], ["O", 0.1377, 0.8027, 0.964], ["Hf", 0.4603, 0.1381, 0.0954], ["O", 0.1779, 0.1421, 0.3392], ["O", 0.5244, 0.4781, 0.4903], ["La", 0.8475, 0.1414, 0.0711], ["O", 0.4814, 0.1293, 0.2826], ["La", 0.4094, 0.4707, 0.6824], ["O", 0.7693, 0.3382, 0.0567], ["O", 0.2417, 0.543, 0.7941], ["O", 0.3445, 0.2744, 0.6857], ["La", 0.152, 0.2901, 0.1957], ["La", 0.9996, 0.0385, 0.3228], ["O", 0.4995, 0.1298, 0.9169], ["O", 0.019, 0.4569, 0.1394], ["O", 0.0428, 0.8701, 0.4516], ["La", 0.666, 0.9831, 0.2917], ["O", 0.7204, 0.402, 0.317], ["O", 0.3826, 0.9725, 0.1089], ["La", 0.1847, 0.0002, 0.0362], ["O", 0.2745, 0.068, 0.5471], ["La", 0.2243, 0.3089, 0.8757], ["O", 0.5973, 0.5074, 0.9969], ["La", 0.6293, 0.3161, 0.8813], ["O", 0.3315, 0.8785, 0.6858], ["O", 0.1065, 0.7516, 0.7065], ["O", 0.6345, 0.0573, 0.0988], ["O", 0.2911, 0.1852, 0.0617], ["La", 0.1814, 0.2609, 0.5206], ["Hf", 0.4206, 0.4679, 0.0493], ["La", 0.6465, 0.6492, 0.8628], ["O", 0.238, 0.4679, 0.5543], ["La", 0.7432, 0.0428, 0.6472], ["O", 0.0909, 0.6202, 0.4235], ["La", 0.4502, 0.7788, 0.1394], ["Hf", 0.6735, 0.4539, 0.154], ["O", 0.3596, 0.6316, 0.0182], ["O", 0.248, 0.6923, 0.2432], ["La", 0.8526, 0.7897, 0.5369], ["O", 0.8135, 0.1499, 0.2678], ["O", 0.9832, 0.7056, 0.2099], ["O", 0.8026, 0.5689, 0.1245], ["O", 0.8567, 0.9216, 0.1923], ["O", 0.1589, 0.9183, 0.2439], ["La", 0.9274, 0.2561, 0.746], ["O", 0.4874, 0.8692, 0.3271], ["O", 0.019, 0.3273, 0.3569], ["O", 0.0037, 0.2955, 0.9494], ["La", 0.5905, 0.6631, 0.3888], ["La", 0.3279, 0.0046, 0.3515], ["Hf", 0.9129, 0.4387, 0.9888], ["O", 0.5233, 0.317, 0.1237], ["O", 0.6034, 0.4694, 0.7528], ["O", 0.2503, 0.4271, 0.0661], ["O", 0.7729, 0.1253, 0.8599], ["La", 0.6326, 0.9661, 0.9189]]}, "structure_after_r2scan": {"lattice_angstrom": [[11.256, -0.132, -0.13], [-0.132, 11.674, 0.019], [-0.13, 0.019, 11.232]], "sites_fractional": [["O", 0.9343, 0.4094, 0.5635], ["La", 0.1138, 0.9598, 0.6449], ["O", 0.831, 0.3935, 0.8196], ["O", 0.7353, 0.2417, 0.6215], ["La", 0.7571, 0.4758, 0.6232], ["La", 0.8421, 0.2462, 0.4395], ["O", 0.6609, 0.8009, 0.5155], ["O", 0.806, 0.6618, 0.7259], ["Hf", 0.0992, 0.7666, 0.3044], ["O", 0.2083, 0.0622, 0.817], ["La", 0.085, 0.5383, 0.6715], ["O", 0.7744, 0.7869, 0.9806], ["O", 0.572, 0.9357, 0.725], ["O", 0.9997, 0.5679, 0.9018], ["O", 0.8996, 0.9228, 0.7154], ["La", 0.3146, 0.7532, 0.8169], ["La", 0.4924, 0.3305, 0.3533], ["O", 0.0018, 0.1455, 0.5654], ["O", 0.2985, 0.3752, 0.3269], ["O", 0.1142, 0.3336, 0.7278], ["O", 0.4987, 0.8015, 0.9451], ["La", 0.9538, 0.7677, 0.8526], ["La", 0.3035, 0.5662, 0.3913], ["O", 0.0317, 0.0938, 0.1217], ["La", 0.9396, 0.5099, 0.3303], ["O", 0.5061, 0.517, 0.219], ["La", 0.4002, 0.0756, 0.6942], ["O", 0.8044, 0.0127, 0.4636], ["O", 0.4261, 0.382, 0.8898], ["La", 0.1566, 0.6017, 0.0451], ["O", 0.6345, 0.7888, 0.222], ["Hf", 0.7998, 0.7628, 0.1531], ["O", 0.4321, 0.7469, 0.4217], ["O", 0.4823, 0.6901, 0.6978], ["Hf", 0.4925, 0.8293, 0.575], ["O", 0.8089, 0.6113, 0.4597], ["O", 0.1522, 0.8001, 0.9561], ["Hf", 0.4655, 0.1363, 0.0993], ["O", 0.1845, 0.1475, 0.3329], ["O", 0.5021, 0.4922, 0.4845], ["La", 0.8425, 0.1464, 0.071], ["O", 0.4804, 0.1377, 0.2855], ["La", 0.4056, 0.4706, 0.684], ["O", 0.7814, 0.3512, 0.0588], ["O", 0.2532, 0.57, 0.7902], ["O", 0.3609, 0.2685, 0.6668], ["La", 0.1463, 0.2879, 0.1864], ["La", 0.9977, 0.0355, 0.3276], ["O", 0.4924, 0.1291, 0.913], ["O", 0.0155, 0.4644, 0.1322], ["O", 0.0374, 0.8658, 0.4427], ["La", 0.6646, 0.9903, 0.3121], ["O", 0.7055, 0.3906, 0.3295], ["O", 0.392, 0.9684, 0.1274], ["La", 0.1874, 0.9912, 0.0421], ["O", 0.2513, 0.0754, 0.5467], ["La", 0.2465, 0.2702, 0.8726], ["O", 0.6067, 0.5102, 0.9983], ["La", 0.6293, 0.3127, 0.8785], ["O", 0.3289, 0.876, 0.6518], ["O", 0.0714, 0.7494, 0.691], ["O", 0.6344, 0.0619, 0.1054], ["O", 0.2902, 0.1737, 0.066], ["La", 0.1742, 0.2686, 0.5177], ["Hf", 0.4235, 0.463, 0.0463], ["La", 0.63, 0.6561, 0.8482], ["O", 0.2345, 0.4743, 0.5541], ["La", 0.7358, 0.0356, 0.6484], ["O", 0.0933, 0.6262, 0.4124], ["La", 0.434, 0.7705, 0.1413], ["Hf", 0.672, 0.448, 0.159], ["O", 0.3686, 0.6219, 0.0168], ["O", 0.2411, 0.6912, 0.2265], ["La", 0.8673, 0.7827, 0.5511], ["O", 0.8093, 0.144, 0.2676], ["O", 0.9752, 0.7108, 0.1921], ["O", 0.7657, 0.5902, 0.2001], ["O", 0.8452, 0.912, 0.2198], ["O", 0.164, 0.9181, 0.2454], ["La", 0.9366, 0.2385, 0.7432], ["O", 0.5013, 0.9924, 0.4985], ["O", 0.0123, 0.3201, 0.3467], ["O", 0.0129, 0.2827, 0.9559], ["La", 0.6164, 0.6386, 0.3834], ["La", 0.3274, 0.0154, 0.3628], ["Hf", 0.9276, 0.4236, 0.9747], ["O", 0.5277, 0.3133, 0.117], ["O", 0.6057, 0.4708, 0.7532], ["O", 0.2524, 0.4166, 0.0522], ["O", 0.7658, 0.1227, 0.8661], ["La", 0.6225, 0.9614, 0.9281]]}, "run_times": ["r²SCAN and HSE06 on the channel's crystal in our DFT code (8 atoms): 8 s on 16 vCPUs (Intel Xeon).", "melt, quench and vibrations of the glass with PET-MAD, 6 runs (91 atoms): 1,328 to 1,493 s each on 4 vCPUs (AMD EPYC).", "r²SCAN relaxation of the glass in our DFT code, 6 runs (91 atoms): 168 to 348 s each on 16 vCPUs (AMD EPYC, Intel Xeon).", "levels of the glass in our DFT code, once with HSE06 and twice with dielectric-dependent PBE0, 6 runs (91 atoms): 283 to 843 s each on 16 vCPUs (AMD EPYC, Intel Xeon).", "melt and quench of the insulator on the channel with PET-MAD, 10 runs (271 atoms): 712 to 1,707 s each on 16 vCPUs (AMD EPYC, Intel Xeon).", "r²SCAN relaxation of the stack in our DFT code, 10 runs (367 atoms): 239 to 702 s each on 16 vCPUs (AMD EPYC, Intel Xeon)."]}